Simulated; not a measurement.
{"formula": "Ba2Cu2IrO6", "space_group": "R-3m", "property": "surface energy and work function", "of": {"face": "(1 0 -1 1)", "termination": "Cu, with BaO3 at 0.91 Å beneath it as cut"}, "method": {"name": "r²SCAN on a slab", "program": "dft", "known_error": "In our r²SCAN tests on four faces of Fe and Ni, work functions were 0.25 to 1.0 eV too low, and Fe's mean surface energy matched measurement; other magnets' are untested."}, "notes": ["The slab was started in the crystal's magnetic order, and no other was tried at the face.", "The surface stress is rough: in our test on one face of a metal, it went from 0.8 to 1.9 N/m with the mesh and the thickness.", "The moments are sizes, for each element's outermost atoms, however deep those lie. Each is within a sphere whose radius is about 0.4 of its atom's shortest bond, so a change in that bond at the face changes the value by that alone.", "The cut breaks 12.4 Ba–O (2.97 Å), 6.2 Cu–O (1.86 Å) and 3.1 Cu–Cu (2.67 Å) bonds per nm², for the two new faces together.", "The slab is bare and stoichiometric. A learned potential (PET-OMat) chose its cut and starting positions, from which r²SCAN relaxed it, with its middle held. A reconstruction may have been missed, and no other thickness was tried.", "The values leave out spin–orbit coupling.", "The remaining notes are on the crystal's structure and ground state.", "r²SCAN binds monovalent Cu in oxides too weakly against divalent Cu and the metal, by about 0.1 eV for each Cu atom in our test against measurement. So it makes Cu₂O unstable against CuO and Cu, though the real one is stable.", "Without a U, r²SCAN can turn an insulating oxide or halide with moments into a metal.", "The magnetic orders were compared without spin–orbit coupling, which is strong on Ir, and can change which is lowest.", "r²SCAN can give a metal moments that are too large, or that the real one lacks, and can choose the wrong order."], "caution": "The crystal's structure or ground state is in some doubt; see the notes after the results.", "values": {"surface_energy_J_per_m2": 0.78, "work_function_eV": 4.08, "tensile_surface_stress_averaged_over_directions_N_per_m": -1.2, "outer_atoms_move_out_from_slab_middle_A": {"Cu": -0.6}, "moment_within_spheres_of_topmost_atoms_μB": {"Ir": 0.83}, "their_moment_within_spheres_in_the_crystal_μB": {"Ir": 0.75}}, "structure": {"cell": {"a": 5.878, "c": 15.642}, "sites": [["Ba", "6c", 0, 0, 0.2236], ["Cu", "6c", 0, 0, 0.4146], ["Ir", "3a", 0, 0, 0], ["O", "18h", 0.1507, 0.8493, 0.0788]], "relaxed_in": "r²SCAN", "starting_structure": "a calculated one from the Alexandria database", "slab": {"atoms": 44, "thickness_A": 19.4, "surface_cell": {"a": 5.88, "b": 6.22, "gamma": 61.8}}}, "ground_state": {"method": "r²SCAN", "program": "dft", "energy_above_hull_meV_per_atom": 68, "magnetic_order": "antiferromagnetic"}, "notes_on_the_results": {"notes": ["The remaining notes are on the crystal's structure and ground state.", "A non-collinear magnetic order, of which none was calculated, is likely to be lower.", "In its magnetic order, a distortion shifts atoms by up to 0.01 Å, which is averaged out in the structure that is given."]}, "run_times": {"this_property": ["The learned potential PET-OMat, first guess at the structure, which DFT may not use (22 atoms): 9 s on 4 vCPUs (AMD EPYC).", "The learned potential PET-OMat, screening and relaxations of candidate slabs, 4 runs: from 2.3 min (at most 96 atoms, 1 face) to 11 min (at most 96 atoms, 9 faces) on 16 vCPUs, summing to 27 min.", "r²SCAN relaxation in a fixed cell, 3 runs (spin-polarised, cell with vacuum): from 2.2 min (44 atoms, 28 k-points, 7 steps) to 7.3 min (66 atoms, 24 k-points, 6 steps) on 16 vCPUs (Intel Xeon), summing to 14 min.", "r²SCAN single point, 6 runs (spin-polarised): from 85 s (22 atoms, 780 k-points) to 5.5 min (22 atoms, 720 k-points) on 16 vCPUs, summing to 17 min.", "Together these used 16 vCPU-hours.", "These runs were for 3 cuts of its faces together."]}}